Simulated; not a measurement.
{"formula": "Cs2RbYBr6", "space_group": "P2_1/c", "property": "spin–orbit splittings at the band edges", "method": {"name": "r²SCAN with spin–orbit coupling", "program": "dft", "known_error": "In our tests on 11 semiconductors with no atom heavier than tellurium, r²SCAN's split-off energies were typically 5% under the measured ones (in Carrier and Wei, arXiv:cond-mat/0403409), while its gaps are usually too narrow, and its spin splittings have had only one test against measurement (Sakano et al., arXiv:1205.3005)."}, "notes": ["The bands, and so the gap, were made self-consistent with spin–orbit coupling, with no atom moved.", "The crystal has an inversion, which with time reversal keeps every level twofold, so no band's spins are split.", "The remaining notes are on the crystal's structure and ground state.", "The gap of a halide in r²SCAN+rVV10 is typically 25 to 35% too narrow, by our tests."], "structure": {"cell": {"a": 7.902, "b": 8.659, "c": 14.13, "beta": 123.43}, "sites": [["Cs", "4e", 0.2226, 0.0772, 0.7527], ["Rb", "2a", 0, 0, 0], ["Y", "2d", 0.5, 0, 0.5], ["Br", "4e", 0.1654, 0.1679, 0.4611], ["Br", "4e", 0.2909, 0.7209, 0.4562], ["Br", "4e", 0.355, 0.0201, 0.2708]], "relaxed_in": "r²SCAN+rVV10", "starting_structure": "a calculated one from the Alexandria database"}, "values": {"r²SCAN_gap_without_the_coupling_eV": 5.0, "r²SCAN_gap_with_the_coupling_eV": 4.91, "valence_top_at": "Γ", "conduction_bottom_at": "Γ", "valence_spin_splitting_meV": 0, "valence_spin_splitting_coefficient_α_eV_Å": 0, "conduction_spin_splitting_meV": 0, "conduction_spin_splitting_coefficient_α_eV_Å": 0}, "ground_state": {"method": "r²SCAN+rVV10", "program": "dft", "energy_above_hull_meV_per_atom": 24, "magnetic_order": "none"}, "notes_on_the_results": {"notes": ["Without the coupling, neither edge is a threefold level that lies clear of the other bands, so no split-off energy is given."]}, "run_times": {"this_property": ["r²SCAN single point (20 atoms, 12 k-points): 8 s on 4 vCPUs (AMD EPYC).", "r²SCAN single point (20 atoms, 60 k-points): 11 s on 16 vCPUs (Intel Xeon).", "r²SCAN single point with band energies, 2 runs (20 atoms, 12 k-points): 12 s (bands at 33 k-points) and 57 s (bands at 56 k-points) on 16 vCPUs (Intel Xeon).", "r²SCAN+SOC single point with band energies (20 atoms, 12 k-points, with a search for the band edges over many further k-points): 26 s on 16 vCPUs (Intel Xeon).", "Together these used 29 vCPU-minutes."]}}